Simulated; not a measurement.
{"formula": "SbTe5", "space_group": "P2/m", "property": "Mössbauer parameters", "of": {"nucleus": "121Sb"}, "method": {"name": "r²SCAN+rVV10", "program": "dft", "known_error": "In our tests its isomer shifts missed 16 measured ones by 0.5 mm/s on average, and its quadrupole couplings missed 83 measured ones of various elements, three of them Sb's, by 10% in the median."}, "notes": ["The parameters are for atoms at rest. Velocities are for the γ ray of 37.13 keV. The coupling is eQVzz, for the ground level's tabulated quadrupole moment Q of −543 mb (Stone, IAEA, INDC(NDS)-0833, 2021).", "The isomer shift is against InSb, from the density at the nucleus by a straight line that is fitted to the measured shifts of 16 sites. In our tests that line put InSb itself at +0.47 mm/s, and not at zero. How well it ranks similar crystals hasn't been tested.", "Spin–orbit coupling is left out, which can move the gradients at and beside Sb and Te. In our tests it moved some heavy elements' by next to nothing, and Bi's in Bi₂Se₃ by over half."], "values": {"sites": {"Sb": {"isomer_shift_mm_per_s": -4.87, "quadrupole_coupling_mm_per_s": -3.05, "Vzz_1e21_V_per_m2": 6.95, "asymmetry": 0.58, "Vzz_axis": "at 21° to its shortest bond (to Te)"}}}, "structure": {"cell": {"a": 6.067, "b": 4.423, "c": 7.123, "beta": 95.94}, "sites": [["Sb", "1a", 0, 0, 0], ["Te", "1f", 0, 0.5, 0.5], ["Te", "2m", 0.3078, 0, 0.6839], ["Te", "2n", 0.3032, 0.5, 0.1796]], "relaxed_in": "r²SCAN+rVV10", "starting_structure": "a calculated one from the Alexandria database"}, "ground_state": {"method": "r²SCAN+rVV10", "program": "dft", "energy_above_hull_meV_per_atom": 67, "magnetic_order": "none"}, "notes_on_the_results": {"notes": ["By Löwdin's projections, Sb's valence shell holds 1.88 s and 2.88 p electrons, of which the p orbital along the axis of Vzz holds 0.92 electrons, and the two across it 0.98 each on average. These counts move charge from anions to cations, so they compare only between sites with like neighbours, and to about 0.03 electron. In our tests an imbalance of under 0.2 electron followed the gradient poorly. In a few test crystals an s electron was worth about −19 mm/s of shift, and a p electron +1."]}, "run_times": {"this_property": ["r²SCAN+rVV10 single point with electric field gradients, 2 runs (6 atoms): 13 s (990 k-points) and 25 s (2,100 k-points) on 16 vCPUs (AMD EPYC).", "r²SCAN+rVV10 single point (6 atoms, 480 k-points): 14 s on 16 vCPUs (AMD EPYC).", "Together these used 14 vCPU-minutes."]}}